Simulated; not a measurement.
{"fragment": "SiH2SiH2", "formula": "Si2H4", "face": "NiSi(111)", "about": "Part of a network of reactions for the thermal atomic layer deposition of NiSi on itself. The slab was cut from the crystal at rev-vdW-DF2's lattice (a = 5.156, b = 3.364, c = 5.600 Å), and is 8.2 Å thick, with its lowest 57% of atoms held and Ni and Si outermost. In rev-vdW-DF2 it had the lowest surface energy, by only 1 to 3%, of 39 endings of 9 low-index faces that aren't polar, each in its smallest cell, at chemical potentials midway between those of the film's equilibria with its two neighbouring solids. In rev-vdW-DF2's tests of this slab with Cl, CO and an adatom, a finer k-mesh than the energies' moved an energy of adsorption by up to 0.01 eV (0.8%), a wider cell (where the site was the same) by 0.009 eV (0.7%), and more held layers by 0.03 eV (2.3%), where the percentages are of those energies' mean size.", "method": "Plane-wave PAW DFT. rev-vdW-DF2 made the structures and vibrations, from starts that learned potentials proposed, and r²SCAN+rVV10, optB88-vdW and RPBE are single points on those structures. optB88-vdW is close kin to rev-vdW-DF2, so their agreement shows little, and RPBE has no dispersion, so it binds large fragments too weakly. A star marks what is adsorbed. Each fragment is alone in its cell on a clean face, where a film that grows is crowded and rough. Energies are electronic, with no zero-point energy unless they say so. The slab is Ni42Si48, with its lowest 51 atoms held, in a cell of 1.16 nm² by 25 Å, with a dipole correction. Its k-mesh is 2×2 shifted for structures and 3×3 shifted for energies, which are extrapolated from a Gaussian smearing of 0.2 eV. Each energy had a search for lower electronic states. rev-vdW-DF2's also tested for a magnet, and the other methods have spin only where it found one. Free molecules and solids were relaxed in rev-vdW-DF2 too, in cells and meshes of their own, and each method has one cutoff for them and the slab. Atoms count as bonded within 1.22 times the sum of their covalent radii plus 0.1 Å, and hollows of different stacking aren't told apart. Wavenumbers are with the slab held still, so by the reduced mass the stretch of a bond to one of its atoms is too low, by up to about half where that atom is much the lighter.", "search": "The learned potential PET-MAD relaxed 40 starts, which were made by docking it at random sites. It then tried 16 changes to the lowest. Another learned potential relaxed 96 more starts. DFT relaxed 5 of the proposed structures.", "known_errors": ["Against 9 binding energies of H, O and small molecules on Ru, Rh and Ir, derived from measurements, the mean absolute error was 0.33 eV (29% of the mean size) in rev-vdW-DF2, 0.49 (43%) in r²SCAN+rVV10, 0.33 (29%) in optB88-vdW and 0.29 (25%) in RPBE. In rev-vdW-DF2, all of them were too strong. RPBE's error is mostly that of NH₃ and two alkanes, which it binds too weakly or not at all. In rev-vdW-DF2, 7 differences between them of over 0.2 eV (0.61 on average) were 25% off, and 100% had the right sign. So rev-vdW-DF2 missed our pass mark (0.2 eV and 25%, with differences under 50% off and 85% right in sign). Trends between faces are barely tested. No measured case had a halogen, a precursor or a large ligand, or was on Mo or a compound.", "A random 75 early fragments were searched again, about three times as hard and from another seed. In rev-vdW-DF2 that found a state over 0.1 eV lower (3% of a mean formation energy) in 6 of them, by at most 0.8 eV. The larger ones among them had had about 50 to 65 starts on PET-MAD, where later ones have 112."], "first_starts_that_became_something_else_on_PET-MAD": {"SiH2SiH* + H*": 7, "2 SiH2*": 3}, "formation_energy_eV": {"reaction": "2 SiH4(g) → SiH2SiH2* + 2 H2(g)", "rev-vdW-DF2": -1.33, "r²SCAN+rVV10": -1.55, "optB88-vdW": -1.18, "RPBE": -0.63, "range": "0.92 eV, 78% of their mean size (0.37 eV without RPBE)", "signs": "agree"}, "in_rev-vdW-DF2": {"bonded": "Si to 1 Ni and 1 Si (×2)", "bonds_to_the_slab_Å": {"Si1–Ni(s)": [2.33], "Si1–Si(s)": [2.37], "Si4–Si(s)": [2.33], "Si4–Ni(s)": [2.4]}, "own_bonds_Å": {"Si1–H2": 1.5, "Si1–H3": 1.5, "Si1–Si4": 2.53, "Si4–H5": 1.5, "Si4–H6": 1.49}, "bader_charge_e": 0.19, "bader_charges_e": {"Si1": 1.34, "H2": -0.62, "H3": -0.64, "Si4": 1.36, "H5": -0.61, "H6": -0.64}, "work_function_eV": {"clean": 4.92, "with_it": 4.74}, "d_band_centre_of_the_bonded_atoms_when_clean_eV": -2.02, "largest_move_of_a_slab_atom_Å": 0.19, "wavenumbers_cm-1": "85 102 170 263 303 319 441 464 490 520 558 581 875 892 2096 2110 2118 2145", "poses_and_their_eV_above_it_on_the_structures_mesh": [["Si to 1 Ni and 1 Si (×2)", 0.0], ["Si to 1 Si (×2)", 0.1], ["Si to 2 Ni and 2 Si; Si to 1 Ni and 1 Si", 0.11], ["Si to 1 Si; Si to 1 Ni and 1 Si; H to 1 Ni", 0.16], ["Si to 1 Si; Si to 1 Ni and 1 Si; H to 1 Ni", 0.31]], "structure_Å": "Si1 0.00 0.00 1.72; H2 -0.50 -0.91 2.79; H3 1.25 0.69 2.16; Si4 -1.74 1.82 1.98; H5 -0.81 2.58 2.88; H6 -2.95 1.39 2.73; Si(s) 0.21 -1.34 -0.23; Ni(s) -1.27 0.71 -0.10; Si(s) -1.93 3.02 -0.01"}, "run_times": ["a search for a fragment's poses with the learned potential PET-MAD (96 atoms): 213 s on 16 vCPUs (AMD EPYC).", "relaxations with a learned potential, and not DFT (96 atoms): 8 s on one shared H100.", "rev-vdW-DF2 relaxation of a slab, 6 runs (90 to 96 atoms): 40 to 112 s each on 16 vCPUs (AMD EPYC).", "rev-vdW-DF2 single point on a slab, with a search for lower electronic states, 3 runs (90 to 96 atoms): 27 to 255 s each on 16 vCPUs (AMD EPYC).", "r²SCAN+rVV10 single point on a slab, with a search for lower electronic states, 2 runs (90 to 96 atoms): 126 to 210 s each on 16 vCPUs (AMD EPYC).", "optB88-vdW single point on a slab, with a search for lower electronic states, 2 runs (90 to 96 atoms): 44 to 65 s each on 16 vCPUs (AMD EPYC).", "RPBE single point on a slab, with a search for lower electronic states, 2 runs (90 to 96 atoms): 29 to 43 s each on 16 vCPUs (AMD EPYC).", "rev-vdW-DF2 force constants of an adsorbate by finite differences in the DFT code (96 atoms): 561 s on 16 vCPUs (AMD EPYC)."]}